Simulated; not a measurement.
{"reaction": "ZrCp(NMe2)3 + HF → ZrF(NMe2)3 + CpH", "what": "Exchange of Cp in (cyclopentadienyl)tris(dimethylamido)zirconium with HF, in the gas", "ligands": {"Cp": "cyclopentadienyl", "NMe2": "dimethylamido"}, "about": "Each species is calculated as one uncharged molecule in vacuum, in its lowest form found, whatever its form in a real solid, liquid or vapour. Molecules are chosen to fill series, and some have never been made.", "series": ["Exchange of Cp in MCp(NMe2)3 with HF, in the gas", "Exchange of Cp in ZrCp(NMe2)3 with a co-reactant, in the gas"], "method": {"program": "The DFT code, in Gaussian basis sets, with all electrons and scalar relativity (X2C).", "structures": "Shapes, conformers and spins were searched with the learned potential OrbMol-v2. The lowest few of each spin were then relaxed in PBE0-D3(BJ), which also gave the harmonic vibrations. That used x2c-TZVPPall on C and H, and the energies' basis on other atoms.", "energies": "Single points on those structures, each with a search for lower electronic states, in x2c-TZVPPall (quadruple zeta from K on) with added diffuse functions, and with no counterpoise correction. Open shells are unrestricted, and so is a singlet where that lowers it. Each species has the spin that is lowest in ωB97M-V, which is the main method. ωB97M(2) is a double hybrid.", "CCSD(T)": "On restricted Hartree–Fock orbitals, in x2c-TZVPPall, plus MP2's change on going to x2c-QZVPPall with added diffuse functions. Hf to Hg instead have cc-pwCVTZ-PP and cc-pwCVQZ-PP, with core potentials. The valence is correlated, with any shells just under it, and the rest is frozen. It isn't extrapolated to a complete basis.", "thermal_terms": "An ideal gas at 1 bar, of rigid rotors with PBE0-D3(BJ)'s unscaled harmonic vibrations. The entropy of modes under about 100 cm⁻¹ is damped by Grimme's formula. Only one conformer counts, so entropies and free energies of floppy molecules are rough. All the methods share these terms, and the spin–orbit shift.", "charges_and_bond_orders": "Intrinsic charges and spin populations come from the DFT code's own form of intrinsic atomic orbitals, and bond orders are Wiberg–Mayer indices in similar orbitals.", "spin_orbit_coupling": "Its shift is that of self-consistent two-component PBE0, in a triple-zeta basis with spin–orbit core potentials on heavy atoms. A light degenerate radical has its first-order lowering instead, and a free F, Cl or Br atom has its hydride's shift plus that lowering (an atom's from the DFT code's built-in PBE atom)."}, "check_against_measurements": "This reaction counts as unchecked, as the check had too few cases like it. On 30 measured exchange enthalpies (nearly all the mean, per ligand, of replacing all of a centre's halides, methyls or hydrides with HF or water), ωB97M-V is off by a mean of 5 kJ/mol (11%), and passes the marks that were set beforehand.", "check_of_the_search": "Of 139 random reactions that were searched again, with 2.5 times the effort and other random starts, 0 of 263 species and 2 of 32 saddles came out over 4 kJ/mol lower. The largest fall in a barrier was 41 kJ/mol (13%). The reaction enthalpies moved by a mean of 0.1 kJ/mol (0.04%). That leaves out 1 whose repeat hadn't ended.", "products_less_reactants": {"enthalpy_at_298_K_kJ_per_mol": {"ωB97M-V": -31.8, "PBE0-D3(BJ)": -31.8, "r²SCAN-D4": -43.6, "ωB97M(2)": -25.0, "CCSD(T)": -23.4}, "agreement": "The 5 values agree on its sign. They span 20 kJ/mol, or 63% of ωB97M-V's.", "its_parts_kJ_per_mol": {"ωB97M-V electronic energy": -31.5, "spin–orbit shift": 0.0, "PBE0-D3(BJ) zero-point energy": 2.0, "heating to 298 K": -2.3}, "PBE0-D3(BJ)_entropy_at_298_K_J_per_mol_K": 46, "ωB97M-V_Gibbs_energy_at_1_bar_kJ_per_mol": {"298 K": -46, "500 K": -54, "700 K": -62}, "D3(BJ)_dispersion's_part_of_PBE0's_value_kJ_per_mol": 24.6}, "barrier": {"path": "One step, in the reactant's spin, in which one molecule of the co-reactant binds to the centre, and passes a hydrogen to the leaving ligand's donor atom. No other mechanism was searched, and one may be faster. Any complex of the two reactants isn't calculated here. Where a Lewis acid meets a base such as NH3 or H2O, the barrier from their complex can be higher by 100 kJ/mol or more.", "search": "It's the lowest found in 40 tries with the learned potential OrbMol-v2, refined in PBE0-D3(BJ). Only the potential's own saddle, which lies close by, was followed downhill to both sides.", "check_against_measurements": "This kind of step is unchecked, as the check had no such case. A check on 9 measured activation energies (of β-hydride elimination from alkyls of B, Al and Ga, and of the decay of SiH4, Si2H6 and GeH4) missed its marks, as only 5 gave a saddle in PBE0. With ωB97M-V added for such saddles, 9 of the same cases give one, and ωB97M-V is off by a mean of 10 kJ/mol (6.3%), and most on Si2H6, whose saddle lies under its products. Its changes between like molecules are 83% off, and too few are clear for a verdict.", "from_the_separate_reactants_to_the_saddle_without_tunnelling": {"enthalpy_at_298_K_kJ_per_mol": {"ωB97M-V": 34.7, "PBE0-D3(BJ)": 28.1, "r²SCAN-D4": 10.4, "ωB97M(2)": 41.5, "CCSD(T)": 44.6}, "agreement": "The 5 values agree on its sign. They span 34 kJ/mol, or 98% of ωB97M-V's.", "its_parts_kJ_per_mol": {"ωB97M-V electronic energy": 44.9, "spin–orbit shift": 0.0, "PBE0-D3(BJ) zero-point energy": -5.9, "heating to 298 K": -4.3}, "PBE0-D3(BJ)_entropy_at_298_K_J_per_mol_K": -141, "ωB97M-V_Gibbs_energy_at_1_bar_kJ_per_mol": {"298 K": 77, "500 K": 106, "700 K": 136}, "D3(BJ)_dispersion's_part_of_PBE0's_value_kJ_per_mol": -6.6}, "saddle_in_PBE0-D3(BJ)": {"imaginary_wavenumber_cm⁻¹": 749, "breaking": [{"bond": "F–H", "length_Å": 1.161, "order": 0.38}, {"bond": "Zr–C", "length_Å": 3.617, "order": 0.03}], "forming": [{"bond": "C–H", "length_Å": 1.403, "order": 0.35}, {"bond": "Zr–F", "length_Å": 2.191, "order": 0.31}], "moving_hydrogen's_intrinsic_charge_e": 0.38, "centre's_intrinsic_charge_e": 1.46, "atoms_Å": "Zr 0.000 0.000 0.000; C -2.025 2.776 1.127; C -1.165 2.259 2.147; C -1.308 0.883 2.184; C -2.318 0.514 1.229; C -2.780 1.671 0.623; H -2.287 3.818 1.001; H -0.476 2.844 2.739; H -0.806 0.206 2.862; H -2.708 -0.483 1.077; H -3.535 1.726 -0.148; C 3.001 -0.737 -0.109; N 1.997 0.203 0.316; C 2.564 1.357 0.967; H 3.692 -0.293 -0.839; H 3.605 -1.093 0.739; H 2.540 -1.611 -0.574; H 3.248 1.903 0.302; H 3.133 1.075 1.865; H 1.783 2.056 1.274; C 0.030 -1.906 -2.452; N -0.451 -0.682 -1.864; C -1.286 0.061 -2.779; H -0.801 -2.541 -2.793; H 0.670 -1.714 -3.324; H 0.608 -2.480 -1.726; H -0.741 0.333 -3.694; H -2.166 -0.524 -3.084; H -1.640 0.988 -2.325; C 0.634 -2.271 2.056; N -0.137 -1.847 0.914; C -1.207 -2.777 0.651; H 1.051 -3.278 1.906; H 0.024 -2.317 2.972; H 1.463 -1.586 2.237; H -0.821 -3.792 0.476; H -1.911 -2.850 1.496; H -1.773 -2.481 -0.234; F -0.221 2.111 -0.542; H -1.036 2.551 0.158"}}, "rates": {"method": "Transition-state theory for this one path, with no tunnelling or recrossing, for a free precursor molecule in 100 Pa of the co-reactant. It's capped where the step or its reverse would outrun the collisions of hard spheres 5 Å across. Where the two bind by over about 90 kJ/mol, most of the precursor can be held as their complex, and reacts more slowly than this. It's the forward rate alone, in the high-pressure limit, so a small molecule at a reactor's pressure can be far slower, and a surface far faster. The rates aren't checked against measurements, and an error of 10 kJ/mol changes one 8-fold at 300 °C. The methods share their entropies, whose error can be tenfold too, and isn't in the spread.", "200 °C": {"log10_of_the_rate_per_s": {"ωB97M-V": -1.3, "PBE0-D3(BJ)": -0.6, "r²SCAN-D4": 1.4, "ωB97M(2)": -2.1, "CCSD(T)": -2.4}, "spread_across_methods_in_powers_of_ten": 3.8, "in_ωB97M-V": {"set_by": "the saddle", "ΔH_kJ_per_mol": 34, "log10_of_the_prefactor_of_exp(−ΔH/RT)_per_s": 2.5}}, "300 °C": {"log10_of_the_rate_per_s": {"ωB97M-V": -0.6, "PBE0-D3(BJ)": 0.0, "r²SCAN-D4": 1.6, "ωB97M(2)": -1.2, "CCSD(T)": -1.5}, "spread_across_methods_in_powers_of_ten": 3.1, "in_ωB97M-V": {"set_by": "the saddle", "ΔH_kJ_per_mol": 35, "log10_of_the_prefactor_of_exp(−ΔH/RT)_per_s": 2.5}}, "400 °C": {"log10_of_the_rate_per_s": {"ωB97M-V": -0.1, "PBE0-D3(BJ)": 0.4, "r²SCAN-D4": 1.8, "ωB97M(2)": -0.6, "CCSD(T)": -0.9}, "spread_across_methods_in_powers_of_ten": 2.7, "in_ωB97M-V": {"set_by": "the saddle", "ΔH_kJ_per_mol": 35, "log10_of_the_prefactor_of_exp(−ΔH/RT)_per_s": 2.6}}}, "species": [{"species": "ZrCp(NMe2)3", "name": "(cyclopentadienyl)tris(dimethylamido)zirconium", "formula": "C11H23N3Zr", "spin": "singlet", "starts_relaxed": {"by the learned potential": 32, "by DFT, until clearly higher": 1}, "in_PBE0-D3(BJ)": {"bonds_to_the_centre": [{"ligand": "Cp", "count": 1, "binds": "by 5 of its 5 possible donor atoms", "distances_Å": {"Zr–C": [2.529, 2.553, 2.557, 2.573, 2.578]}, "sum_of_those_bonds'_orders": 1.01, "ligand's_intrinsic_charge_e": -0.39}, {"ligand": "NMe2", "count": 2, "distances_Å": {"Zr–N": 2.054}, "bond_order": 0.97, "relaxed_force_constant_N_per_m": 270, "ligand's_intrinsic_charge_e": -0.31}, {"ligand": "NMe2", "count": 1, "distances_Å": {"Zr–N": 2.066}, "bond_order": 0.9, "relaxed_force_constant_N_per_m": 258, "ligand's_intrinsic_charge_e": -0.36}], "angles_degrees": {"Cp–Zr–N": [110, 116, 117], "N–Zr–N": [103, 105]}, "centre's_charge_e": {"intrinsic": 1.36, "Bader": 2.33}, "dipole_moment_D": 0.27, "highest_filled_level_eV": -5.5, "orbital_gap_eV": 5.17, "zero_point_energy_kJ_per_mol": 861.6, "entropy_at_298_K_J_per_mol_K": 606, "strongest_harmonic_infrared_bands_[cm⁻¹,km/mol]": [[806, 142], [984, 352], [2950, 320], [2960, 352], [2995, 200]], "atoms_Å": "Zr 0.000 0.000 0.000; C -0.798 2.393 0.529; C -0.728 1.720 1.770; C -1.702 0.704 1.772; C -2.362 0.735 0.526; C -1.808 1.787 -0.238; H -0.174 3.217 0.218; H -0.046 1.941 2.578; H -1.893 0.008 2.575; H -3.157 0.077 0.209; H -2.100 2.060 -1.240; C 2.848 -0.035 -0.615; N 1.905 0.752 0.153; C 2.561 1.873 0.765; H 3.324 0.559 -1.409; H 3.650 -0.437 0.022; H 2.356 -0.885 -1.098; H 3.030 2.528 0.015; H 3.363 1.548 1.445; H 1.862 2.474 1.344; C -0.575 -1.759 -2.555; N -0.228 -0.481 -1.996; C -0.159 0.541 -3.007; H -1.562 -1.747 -3.045; H 0.153 -2.077 -3.318; H -0.594 -2.528 -1.781; H 0.575 0.290 -3.788; H -1.126 0.699 -3.513; H 0.148 1.500 -2.578; C 1.182 -2.395 1.651; N 0.077 -1.836 0.917; C -1.110 -2.639 1.051; H 1.436 -3.403 1.291; H 0.957 -2.485 2.725; H 2.070 -1.769 1.550; H -0.957 -3.654 0.656; H -1.427 -2.743 2.101; H -1.947 -2.205 0.496"}}, {"species": "HF", "name": "hydrogen fluoride", "formula": "HF", "smiles": "F", "spin": "singlet"}, {"species": "ZrF(NMe2)3", "name": "tris(dimethylamido)fluorozirconium", "formula": "C6H18FN3Zr", "spin": "singlet", "starts_relaxed": {"by the learned potential": 32, "by DFT, until clearly higher": 1}, "in_PBE0-D3(BJ)": {"bonds_to_the_centre": [{"ligand": "F", "count": 1, "distances_Å": {"Zr–F": 1.947}, "bond_order": 0.72, "relaxed_force_constant_N_per_m": 317, "ligand's_intrinsic_charge_e": -0.56}, {"ligand": "NMe2", "count": 3, "distances_Å": {"Zr–N": 2.033}, "bond_order": 0.99, "relaxed_force_constant_N_per_m": 292, "ligand's_intrinsic_charge_e": -0.31}], "angles_degrees": {"F–Zr–N": [111, 112], "N–Zr–N": [107]}, "centre's_charge_e": {"intrinsic": 1.5, "Bader": 2.46}, "dipole_moment_D": 2.04, "highest_filled_level_eV": -6.12, "orbital_gap_eV": 5.78, "zero_point_energy_kJ_per_mol": 644.7, "entropy_at_298_K_J_per_mol_K": 553, "strongest_harmonic_infrared_bands_[cm⁻¹,km/mol]": [[549, 162], [982, 398], [1291, 156], [2970, 638], [3008, 243]], "atoms_Å": "Zr 0.000 0.000 0.000; F 0.552 1.290 -1.350; C -1.850 1.907 1.273; N -0.851 0.918 1.602; C -0.601 0.825 3.015; H -2.003 1.969 0.188; H -1.566 2.913 1.614; H -2.826 1.668 1.720; H -1.505 0.531 3.567; H 0.169 0.079 3.217; H -0.264 1.784 3.435; C -2.656 -1.736 -0.275; N -1.360 -1.318 -0.739; C -1.003 -1.904 -2.009; H -2.700 -2.824 -0.126; H -3.449 -1.476 -0.991; H -2.891 -1.258 0.677; H -0.020 -1.550 -2.345; H -0.946 -3.000 -1.953; H -1.722 -1.647 -2.800; C 1.799 -2.498 0.815; N 1.577 -1.083 0.687; C 2.731 -0.298 1.056; H 2.639 -2.838 0.192; H 2.033 -2.778 1.852; H 0.908 -3.052 0.513; H 2.536 0.775 0.928; H 3.009 -0.449 2.109; H 3.609 -0.539 0.441"}}, {"species": "CpH", "name": "cyclopentadiene", "formula": "C5H6", "smiles": "C1=CCC=C1", "spin": "singlet"}], "run_times": ["search over shapes, conformers and spins, with the learned potential OrbMol-v2, 4 runs (2 to 38 atoms): 10 to 249 s each on 4 vCPUs (AMD EPYC, Intel Xeon).", "PBE0-D3(BJ) relaxations and vibrations, in the DFT code, 2 runs (29 to 38 atoms): 170 to 340 s each on 16 vCPUs (AMD EPYC).", "single points in four functionals, with PBE0's charges and bond orders, in the DFT code, 3 runs (29 to 40 atoms): 101 to 215 s each on 16 vCPUs (AMD EPYC).", "PBE0-D3(BJ) relaxations and vibrations, in the DFT code, 2 runs (2 to 11 atoms): 4 to 23 s each on 4 vCPUs (AMD EPYC).", "single points in four functionals, with PBE0's charges and bond orders, in the DFT code, 2 runs (2 to 11 atoms): 9 to 40 s each on 4 vCPUs (AMD EPYC).", "PBE0 single points without and with spin–orbit coupling, in the DFT code, 2 runs (38 to 40 atoms): 18 to 21 s each on 16 vCPUs (AMD EPYC).", "CCSD(T) in a triple-zeta basis, and MP2 in a quadruple-zeta one, in the DFT code, 3 runs (29 to 40 atoms): 58 to 160 s each on one H200.", "PBE0 single points without and with spin–orbit coupling, in the DFT code, 2 runs (2 to 11 atoms): 3 to 6 s each on 4 vCPUs (AMD EPYC).", "CCSD(T) in a triple-zeta basis, and MP2 in a quadruple-zeta one, in the DFT code (2 atoms): 3 s on 4 vCPUs (AMD EPYC).", "PBE0 single points without and with spin–orbit coupling, in the DFT code (29 atoms): 18 s on 8 vCPUs (AMD EPYC).", "CCSD(T) in a triple-zeta basis, and MP2 in a quadruple-zeta one, in the DFT code (11 atoms): 24 s on 8 vCPUs (AMD EPYC).", "search for the saddle point, with the learned potential OrbMol-v2 (40 atoms): 2,364 s on 4 vCPUs (AMD EPYC).", "PBE0-D3(BJ) saddle search and vibrations, in the DFT code (40 atoms): 355 s on 16 vCPUs (AMD EPYC)."]}